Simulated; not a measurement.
{"formula": "Mg2TaCo5B2", "space_group": "P4/mbm", "property": "altermagnetism and spin splitting", "method": {"name": "r²SCAN", "program": "dft", "known_error": "Its classing of a given order agreed with a second analysis for all 137 antiferromagnets in our tests, so it is as sure as the calculated order and structure."}, "notes": ["The values leave out spin–orbit coupling.", "The remaining notes are on the crystal's structure and ground state.", "r²SCAN puts the magnetic metals Cr, Fe and Co too low in energy beside many of their compounds, so one that has been made can seem unstable, most of all where that element is among its competing phases.", "r²SCAN can give a metal moments that are too large, or that the real one lacks, and can choose the wrong order."], "caution": "Some of these results are doubtful; see the notes after them.", "structure": {"cell": {"a": 8.798, "c": 2.878}, "sites": [["Mg", "4g", 0.1771, 0.6771, 0], ["Ta", "2a", 0, 0, 0], ["Co", "2c", 0, 0.5, 0.5], ["Co", "8j", 0.0692, 0.2245, 0.5], ["B", "4g", 0.3822, 0.8822, 0]], "relaxed_in": "r²SCAN", "starting_structure": "a calculated one from the Alexandria database"}, "values": {"is_altermagnet": false, "largest_spin_moment_within_a_sphere_μB": 0.61, "best_other_order_less_best_altermagnet_meV_per_magnetic_atom": -0.3}, "ground_state": {"method": "r²SCAN", "program": "dft", "energy_above_hull_meV_per_atom": 109, "magnetic_order": "antiferromagnetic"}, "notes_on_the_results": {"notes": ["In the calculated order, spins are opposed in all of the Co1–Co2 pairs at 2.50 Å and in none of the Co2–Co2 pairs at 2.57 Å. An element's sites are numbered as they come in the structure. The real crystal's pattern can be another.", "It isn't an altermagnet, since a translation takes one spin's atoms to the other's, which makes the two spins' bands the same at every k-point. Of the orders that were searched, the best altermagnet lies within 4 meV per Co of it, which is too close to rank. That compares the best order of each sort on the structure and k-points of the search's rougher runs, and so leaves out what each gains by relaxing."]}}